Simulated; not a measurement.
{"formula": "Y3Pd12Ag", "space_group": "P4/mmm", "property": "relaxed structure and formation energy", "method": {"name": "r²SCAN", "program": "dft", "known_error": "On alloys and other crystals with few anions or none in our tests, it missed measured formation enthalpies by 0.05 eV per atom and volumes by 1.5% on average. Its competing phases and elements may have used any of our builds. Put on one zero, their energies agreed within 0.13 meV per atom in nine of ten, but about one magnetic run in fifty ended in another state."}, "notes": ["A learned potential took the relaxation's first steps, and DFT finished it. No distortion of lower symmetry was looked for, except any that an order of spins or orbitals brings, so the crystal may be unstable against one.", "The hull is built from a list of measured and predicted phases of these elements, in the same method. Most of those were relaxed by a learned potential and then loosely by DFT, which in a few left the potential's cell as it was.", "In our tests the cohesive energies of 22 transition metals missed by 0.4 eV per atom on average, and a compound carries its elements' errors in proportion.", "The states at the Fermi level are averaged over about 0.1 eV.", "A label such as Y1 counts that element's sites, in the structure's order.", "The formation energy is relative to hcp Y (ferromagnetic in r²SCAN, unlike the real metal; the moments lower that metal by about 40 meV per Y atom), fcc Pd (ferromagnetic in r²SCAN, unlike the real metal; the moments lower that metal by about 10 meV per Pd atom) and fcc Ag.", "Our list of phases has no other structure of this formula, so none was compared."], "structure": {"cell": {"a": 4.075, "c": 16.159}, "sites": [["Y", "1a", 0, 0, 0], ["Y", "2g", 0, 0, 0.255], ["Pd", "1c", 0.5, 0.5, 0], ["Pd", "1d", 0.5, 0.5, 0.5], ["Pd", "2h", 0.5, 0.5, 0.254], ["Pd", "4i", 0, 0.5, 0.1269], ["Pd", "4i", 0, 0.5, 0.3806], ["Ag", "1b", 0, 0, 0.5]], "relaxed_in": "r²SCAN", "before_relaxation": {"source": "a calculated one from the Alexandria database", "space_group": "P4/mmm", "cell": {"a": 4.105, "c": 16.401}, "sites": [["Y", "1a", 0, 0, 0], ["Y", "2g", 0, 0, 0.2545], ["Pd", "1c", 0.5, 0.5, 0], ["Pd", "1d", 0.5, 0.5, 0.5], ["Pd", "2h", 0.5, 0.5, 0.2538], ["Pd", "4i", 0, 0.5, 0.1269], ["Pd", "4i", 0, 0.5, 0.3804], ["Ag", "1b", 0, 0, 0.5]]}}, "values": {"formation_energy_eV_per_atom": -0.659, "energy_above_hull_meV_per_atom": 14, "cohesive_energy_eV_per_atom": 4.69, "band_gap_eV": 0.0, "states_at_fermi_level_per_eV_per_atom": 0.66, "unenhanced_sommerfeld_coefficient_mJ_per_K2_per_mol_of_atoms": 1.56, "density_g_per_cm3": 10.22, "volume_Å3_per_atom": 16.77, "magnetic_order": "none", "dimensions_of_bonding": 3, "is_polar": false, "nearest_neighbours_Å": {"Pd–Ag": 2.81, "Pd–Pd": 2.81, "Y–Pd": 2.88}, "neighbours": {"Y1 and Y2": "12 Pd at 2.88 to 2.90 Å [cuboctahedron]", "Pd1, Pd3 and Pd4": "4 Y at 2.88 to 2.90 Å and 8 Pd at 2.88 to 2.89 Å [cuboctahedron]", "Pd2": "8 Pd at 2.81 Å and 4 Ag at 2.88 Å [cuboctahedron]", "Pd5": "8 Pd (2 at 2.81, 4 at 2.88 and 2 at 2.89 Å), 2 Ag at 2.81 Å and 2 Y at 2.88 Å [cuboctahedron]", "Ag": "12 Pd (8 at 2.81 and 4 at 2.88 Å) [cuboctahedron]"}, "shortest_distances_of_other_pairs_Å": {"Y–Ag": 3.96}, "lowest_mixture_of_other_formulas": [{"formula": "YPd3", "space_group": "Pm-3m", "share_of_atoms": 0.625, "formation_energy_eV_per_atom": -0.883, "structure_is_from": "the Materials Project"}, {"formula": "YPd7", "space_group": "Fm-3m", "share_of_atoms": 0.25, "formation_energy_eV_per_atom": -0.448, "structure_is_by_analogy": true}, {"formula": "PdAg", "space_group": "R-3m", "share_of_atoms": 0.125, "formation_energy_eV_per_atom": -0.076, "structure_is_from": "the Materials Project"}], "energy_above_that_mixture_meV_per_atom": 14}, "notes_on_the_results": {"notes": ["No lower state came from starting with parallel or opposed spins."]}, "run_times": {"relaxation_and_ground_state": ["The learned potential PET-MAD, first guess at the structure, which DFT may not use (16 atoms): 12 s on 4 vCPUs (AMD EPYC).", "r²SCAN single point, 8 runs (16 atoms): from 22 s (144 k-points, light settings) to 85 s (144 k-points, spin-polarised, light settings) on 4 vCPUs (Intel Xeon), summing to 6.9 min.", "r²SCAN single point, 3 runs: from 11 s (16 atoms, 144 k-points, spin-polarised, light settings) to 32 s (16 atoms, 768 k-points) on 16 vCPUs, summing to 61 s.", "r²SCAN relaxation (16 atoms, 243 k-points, 4 steps): 27 s on 16 vCPUs (Intel Xeon).", "r²SCAN single point with band energies (16 atoms, 196 k-points, bands at 103 k-points): 15 s on 16 vCPUs (Intel Xeon).", "Together these used 56 vCPU-minutes."]}}